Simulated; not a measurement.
{"formula": "YAsS", "space_group": "P4/nmm", "property": "band gap", "method": {"name": "HSE06, without phonons or spin–orbit coupling", "program": "dft", "known_error": "In our tests HSE06 closed several narrow gaps, of up to 0.3 eV, and an optical one of 0.75 eV. A zero can also be false where the real crystal has a lower symmetry."}, "notes": ["The calculation keeps the crystal's symmetry, so it could miss a gap that needs orbitals or charges to order, or atoms to pair."], "caution": "The crystal's structure or ground state is in some doubt; see the notes after the results.", "values": {"band_gap_eV": 0.0}, "structure": {"origin_choice": 2, "cell": {"a": 3.815, "c": 8.521}, "sites": [["Y", "2c", 0.25, 0.25, 0.2907], ["As", "2a", 0.75, 0.25, 0], ["S", "2c", 0.25, 0.25, 0.6259]], "relaxed_in": "r²SCAN", "starting_structure": "a calculated one from the Alexandria database"}, "ground_state": {"method": "r²SCAN", "program": "dft", "energy_above_hull_meV_per_atom": 18, "band_gap_eV": 0.0, "magnetic_order": "none"}, "notes_on_the_results": {"notes": ["The valence and conduction bands overlap, by at least 0.31 eV.", "The remaining notes are on the crystal's structure and ground state.", "The crystal lies 18 meV per atom above another structure of this formula, one built by analogy with a form of GdAsS, in space group Pnma."]}, "run_times": {"this_property": ["HSE06 single point with band energies (6 atoms, 128 k-points, bands at 11 k-points): 15 s on 16 vCPUs (Intel Xeon)."]}}